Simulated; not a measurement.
{"formula": "Bi2O2Se", "space_group": "I4/mmm", "property": "surface energy and band edges", "of": {"face": "(1 0 1)", "termination": "Bi, with O at 0.38 Å beneath it as cut"}, "method": {"name": "r²SCAN on a slab, with HSE06 for the band edges that are marked so", "program": "dft", "known_error": "In our tests on ten faces, ionisation energies were on average 0.4 eV off in HSE06 and 0.8 in r²SCAN, and up to 1.1 and 1.7 too low (MgO), and seven faces' affinities 0.3 and 0.4 eV off on average, and up to 0.9 and 1.2; the surface energy is untested."}, "notes": ["The cut breaks 15.9 Bi–Se (3.30 Å) and 8.0 Bi–O (2.32 Å) bonds per nm², for the two new faces together.", "The slab is bare and stoichiometric. A learned potential (PET-OMat) chose its cut and starting positions, from which r²SCAN relaxed it, with its middle held. A reconstruction may have been missed.", "The remaining notes are on the crystal's structure and ground state.", "Without spin–orbit coupling, the gap in r²SCAN of a compound of Pb, Bi or Po can be far wider than the real one, as it is in PbTe and Bi₂Te₃.", "With spin–orbit coupling a gap in r²SCAN is usually too narrow, so it needn't be nearer the real one than the gap without."], "structure": {"cell": {"a": 3.893, "c": 12.287}, "sites": [["Bi", "4e", 0, 0, 0.3524], ["O", "4d", 0, 0.5, 0.25], ["Se", "2a", 0, 0, 0]], "relaxed_in": "r²SCAN", "starting_structure": "a calculated one from the Materials Project", "slab": {"atoms": 30, "thickness_A": 22.3, "surface_cell": {"a": 3.89, "b": 6.73, "gamma": 106.8}}}, "values": {"surface_energy_J_per_m2": 0.47, "ionisation_energy_eV": 4.33, "electron_affinity_eV": 3.49, "ionisation_energy_hse06_eV": 4.52, "electron_affinity_hse06_eV": 3.43, "gap_at_face_eV": 0.84, "tensile_surface_stress_averaged_over_directions_N_per_m": 0.5, "outer_atoms_move_out_from_slab_middle_A": {"Bi": -0.17}}, "measured": ["Measured on Bi2O2Se (I4/mmm): ionisation energy 5.1 eV (n-type, valence band level)."], "ground_state": {"method": "r²SCAN", "program": "dft", "energy_above_hull_meV_per_atom": 0, "magnetic_order": "none"}, "notes_on_the_results": {"notes": ["The values leave out spin–orbit coupling, which takes the crystal's gap from 0.84 to 0.58 eV, and can move both band edges."]}, "run_times": {"this_property": ["The learned potential PET-OMat, first guess at the structure, which DFT may not use (5 atoms): 10 s on 4 vCPUs (AMD EPYC).", "The learned potential PET-OMat, screening and relaxations of candidate slabs, 3 runs (at most 128 atoms): from 34 s (1 face) to 90 s (12 faces) on 16 vCPUs (Intel Xeon), summing to 2.7 min.", "r²SCAN relaxation in a fixed cell, 5 runs (cell with vacuum): from 54 s (20 atoms, 36 k-points, 7 steps) to 4.5 min (40 atoms, 18 k-points, 7 steps) on 16 vCPUs (AMD EPYC), summing to 12 min.", "r²SCAN single point, 6 runs (cell with vacuum): from 16 s (20 atoms, 64 k-points) to 86 s (40 atoms, 32 k-points) on 16 vCPUs, summing to 4.1 min.", "r²SCAN single point, 4 runs: from 6 s (5 atoms, 384 k-points) to 23 s (20 atoms, 15 k-points, cell with vacuum) on 4 vCPUs (AMD EPYC), summing to 54 s.", "r²SCAN single point with band energies, 2 runs (cell with vacuum): 80 s (30 atoms, 64 k-points, bands at 32 k-points) and 3.0 min (40 atoms, 32 k-points, bands at 35 k-points) on 16 vCPUs (AMD EPYC).", "r²SCAN single point with band energies, 2 runs (5 atoms, bands at 1 k-point): 3 s (147 k-points) and 3 s (243 k-points) on 4 vCPUs (AMD EPYC).", "HSE06 single point with band energies (5 atoms, 147 k-points, bands at 4 k-points): 20 s on 16 vCPUs (AMD EPYC).", "HSE06 single point, 2 runs (cell with vacuum): 5.7 min (20 atoms, 15 k-points) and 13 min (30 atoms, 10 k-points) on 16 vCPUs (AMD EPYC).", "Together these used 12 vCPU-hours.", "These runs were for 3 cuts of its faces together."]}}